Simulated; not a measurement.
{"formula": "Cu2MgGeTe4", "space_group": "I-42m", "property": "band gap", "method": {"name": "HSE06, without phonons or spin–orbit coupling, but for the values that name the coupling", "program": "dft", "known_error": "In our tests on 80 compounds of Cu or Ag, HSE06 missed the measured gap by 0.35 eV on average, and was usually too narrow."}, "notes": ["The change that spin–orbit coupling makes to the gap is from HSE06 made self-consistent with it.", "Coordinates of k are in the reciprocal axes of the conventional cell.", "The remaining notes are on the crystal's structure and ground state.", "The ground state's two gaps alone don't show whether spin–orbit coupling has inverted the bands."], "values": {"band_gap_eV": 0.88, "gap_type": "indirect", "valence_top_at": "Γ", "conduction_bottom_at": "zone-boundary point k = (0.5, 0.5, 0)", "least_direct_gap_eV": 0.95, "least_direct_gap_at": "Γ", "band_gap_with_spin_orbit_eV": 0.67, "least_direct_gap_with_spin_orbit_eV": 0.72}, "structure": {"cell": {"a": 6.139, "c": 11.889}, "sites": [["Cu", "4d", 0, 0.5, 0.25], ["Mg", "2a", 0, 0, 0], ["Ge", "2b", 0, 0, 0.5], ["Te", "8i", 0.2381, 0.2381, 0.3637]], "relaxed_in": "r²SCAN+rVV10", "starting_structure": "a calculated one from the Alexandria database"}, "ground_state": {"method": "r²SCAN+rVV10", "program": "dft", "energy_above_hull_meV_per_atom": 31, "band_gap_eV": 0.36, "band_gap_with_spin_orbit_eV": 0.2, "magnetic_order": "none"}, "run_times": {"this_property": ["HSE06 single point with band energies (8 atoms, 75 k-points, bands at 2 k-points): 56 s on 16 vCPUs (AMD EPYC).", "HSE06 single point (8 atoms, 75 k-points): 40 s on 16 vCPUs (AMD EPYC).", "HSE06+SOC single point with band energies, 2 runs (8 atoms, 75 k-points): 3.4 min (bands at 2 k-points) and 5.4 min (bands at 3 k-points) on 32 vCPUs (AMD EPYC).", "Together these used 5.1 vCPU-hours."]}}